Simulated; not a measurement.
{"formula": "Tl3AsO4", "space_group": "P6_3", "property": "refractive index and optical absorption", "method": {"name": "r²SCAN by independent particles, moved to HSE06's gap, without excitons, local fields, phonons or spin–orbit coupling", "program": "dft", "known_error": "In our tests on 54 crystals with direct gaps over 1.2 eV, it missed the refractive index measured below the gap by 3% on average, while Abbe numbers were about a quarter too high, and absorption near the edge was often only half the measured."}, "notes": ["If p, d or f levels of Tl form a band edge, spin–orbit coupling mixes them, which can brighten a weak or forbidden transition, though not one that parity forbids.", "The onsets share the error of HSE06's gap. In our tests on 150 semiconductors to which it gave 1 to 4 eV, HSE06 missed the measured gap by 0.3 eV on average, and was up to about 1 eV too narrow in ionic ones.", "The remaining notes are on the crystal's structure and ground state.", "The gap in r²SCAN is typically 20 to 30% too narrow, by our tests."], "caution": "Some of these results are doubtful; see the notes after them.", "structure": {"cell": {"a": 8.737, "c": 5.206}, "sites": [["Tl", "6c", 0.089, 0.3623, 0], ["As", "2b", "1/3", "2/3", 0.4849], ["O", "2b", "1/3", "2/3", 0.1552], ["O", "6c", 0.1249, 0.5253, 0.5853]], "relaxed_in": "r²SCAN", "starting_structure": "a calculated one from the Materials Project"}, "values": {"refractive_index_at_long_wavelengths": 2.08, "electronic_permittivity": 4.32, "refractive_index_at_589_nm": 2.17, "refractive_index_at_589_nm_by_polarisation": {"across c": 2.16, "along c": 2.2}, "birefringence_at_long_wavelengths": 0.024, "birefringence_at_589_nm": 0.035, "abbe_number": 15, "onset_of_direct_absorption_at_1_per_μm_eV": 3.95, "onset_above_band_gap_eV": 0.57, "onset_of_direct_absorption_at_10_per_μm_eV": 4.09, "direct_absorption_at_589_nm_per_μm": 0, "efficiency_of_an_ideal_solar_cell_0.5_μm_thick_by_direct_absorption_percent": 0.1}, "ground_state": {"method": "r²SCAN", "program": "dft", "energy_above_hull_meV_per_atom": 0, "magnetic_order": "none"}, "notes_on_the_results": {"notes": ["Every transition is moved up by 0.50 eV, which makes the least direct gap 3.58 eV, as in HSE06. The band gap in HSE06 is 3.38 eV, and without phonons nothing is absorbed between the two.", "The transition across r²SCAN's least direct gap, at Γ, is forbidden or nearly so: its Kane energy 2|p|²/m is under 0.01 eV. The first transition at that point whose mean Kane energy is 1 eV or more lies 0.51 eV higher.", "Direct absorption that is under 1 per μm, but can still matter in a thick piece, begins at the least direct gap of 3.58 eV.", "The polarisations' onsets lie close together: their spread, from where one reaches 1 per μm to where all do, is 0.04 eV.", "Up to 11 eV, the mean ε₂, smoothed, has peaks of 6.2 at 5.2 eV and 5.7 at 5.8 eV.", "Spin–orbit coupling, which is left out, narrows the least direct gap by 0.08 eV, and may move the onsets by as much."]}, "run_times": {"this_property": ["HSE06 single point with band energies (16 atoms, 45 k-points, bands at 5 k-points): 1.9 min on 16 vCPUs (AMD EPYC).", "r²SCAN single point with independent-particle optics, 2 runs (16 atoms, 96 k-points): 37 s (1 k-point for the optics, 31 empty bands) and 19 min (66 empty bands) on 4 vCPUs (Intel Xeon 6975P-C).", "Together these used 1.8 vCPU-hours."]}}